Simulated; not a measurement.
{"title": "Co-reactant's ligand exchange, on α-cristobalite SiO₂(101) with 4.9 single silanols per nm²: first Si(OEt)₄ binds at O–H and loses OEt as EtOH; and in this step N₂H₄ replaces the grafted group's OEt with NHNH₂, releasing EtOH", "sort": "co-reactant's ligand exchange", "process": "Steps of this sort occur in a co-reactant's half-cycle of atomic layer deposition. These molecules and this surface are one of many combinations that were calculated for comparison, and need not be a working process.", "equation": "O–Si(OEt)₃* + N₂H₄ → O–Si(OEt)₂(NHNH₂)* + EtOH", "notation": "A star marks what is bound to the surface. The atoms before a grafted atom count the surface's hydrogens that its ligands have taken, and it may be bonded to more. OEt is ethoxo.", "surface": "α-cristobalite SiO₂(101) with 4.9 single silanols per nm², carrying the product of O–H* + Si(OEt)₄ → O–Si(OEt)₃* + EtOH. Its Si atom is bonded to one O of the face's own", "molecules": ["Si(OEt)₄, tetraethoxysilane (TEOS)", "N₂H₄, hydrazine", "EtOH, ethanol"], "series": [{"series": "on α-cristobalite SiO₂(101) with 4.9 single silanols per nm²: first SiL₄ binds at O–H and loses L as HL; and in this step N₂H₄ replaces the grafted group's L with NHNH₂, releasing HL", "what_changes": "the ligand L", "here": "OEt"}, {"series": "on α-cristobalite SiO₂(101) with 4.9 single silanols per nm²: first Si(OEt)₄ binds at O–H and loses OEt as EtOH; and in this step HY replaces the grafted group's OEt with Y, releasing EtOH", "what_changes": "the molecule HY", "here": "N₂H₄"}], "method": {"slab": "The slab was cut from the bulk crystal, with two sheets of tetrahedra. Its lowest layers are held at the bulk's places, and their cut bonds are capped with H. Its top was annealed with the learned potential PET-MAD-S 1.6, and r²SCAN+rVV10 then chose among several forms. The cell has r²SCAN+rVV10's own lattice constants. For this record DFT relaxed all but the 40 held atoms of the slab's 136 (Si₃₃C₆H₃₀O₆₇), in a periodic cell of 12.86 by 12.86 Å at 99° (1.63 nm²) that is 25 Å high. Any DFT that went into making the slab beforehand, as for its lattice constants, was done in our DFT code, another plane-wave PAW code.", "dft": "Plane-wave PAW DFT in VASP 6.6.1, with a cutoff of 500 eV, the Γ point alone, Gaussian smearing of 0.01 eV and a dipole correction. Each gas is one molecule in a box, at the same cutoff. The PAW datasets are VASP's C_GW_new, H_GW, N_GW_new, O_GW_new and Si, whose projectors are applied in real space on slabs. Structures were converged on r²SCAN+rVV10's own forces, to 0.03 eV/Å unless a doubt says otherwise, by our optimiser, in which a learned potential only chooses the next point. Each energy is then a single point from a fresh start, with its total moment held at a whole number. Where a closed shell on a slab had orbitals that polarise easily, or a narrow gap, a start with opposed moments was tried too, and a triplet if that won, if the gap was narrow or, in r²SCAN+rVV10, if one atom had filled and empty levels close together. A molecule with a small gap was tried at other total moments. Other methods began from r²SCAN+rVV10's moments, and on a slab kept an open shell's total. The lowest state is given, and that search can miss a lower one. The values in HSE06-D3(BJ), rev-vdW-DF2 and RPBE are such single points on r²SCAN+rVV10's structures, and not those methods' own minima or saddles. RPBE has no dispersion term, so can put a state that dispersion binds, as it does a large adsorbed molecule, far too high. Short launches in RPBE start each run, seed its spins, and print the charges of r²SCAN+rVV10's orbitals, which they then hold still. Their energies and forces, of which VASP can warn, aren't used.", "search": "Paths were searched with the potential PET-MAD (PET-MAD-S 1.6, learned from r²SCAN without spin), with D3(BJ) added. From 8 choices of reacting atoms it relaxed 224 poses with the bonds half made, tried to climb from 32 of them to saddles, and drove the bonds from 20 other starts, and found 40 paths, repeats included. The choices were of these sorts: at the grafted Si, with the molecule's hydrogen going straight to the OEt; at the grafted Si, with the molecule's proton passed on by an OH bonded to one Si. A second learned potential made 183 further searches for saddles and relaxed 200 poses of the adsorbed gas. 8 of the lowest paths were then tried in DFT. The record gives one that runs downhill from the gas if there is one, and otherwise the lowest, preferring those without side reactions. Each saddle has a negative curvature in DFT, and was followed down on both sides. A lower path, or another reaction altogether, may exist. Any barrier between the gas and the path's start wasn't searched for in DFT.", "clusters": "A value “on a cluster” is the slab's in HSE06-D3(BJ), plus the named method's less HSE06-D3(BJ)'s on C2H16N2O5Si2, which is cut from each structure around the reacting atoms, with H on its 6 cut bonds. A gas is its own cluster. Those runs are PySCF's, all-electron and scalar-relativistic (X2C), with density fitting and no counterpoise correction. The functionals are in x2c-TZVPPall with added diffuse functions, and the VV10 and rVV10 terms are evaluated on densities that were converged without them. CCSD(T) is on restricted Hartree–Fock orbitals in x2c-TZVPPall, with a frozen core, and without the empty natural orbitals that MP2 and HSE06 hardly fill. MP2 adds those orbitals and the step to x2c-QZVPPall with diffuse functions, without extrapolating. Whatever the cluster leaves out, such as most of a molecule's binding by dispersion, stays the hybrid's. As a test of the cut, the change from r²SCAN+rVV10 to HSE06-D3(BJ) in the barrier differs by 0.04 eV between cluster and slab, or 3% of that value. In six other cases, ωB97M-V's values on a cluster lay a mean 0.07 eV (6%) from its values on the whole slab in our DFT code, mostly binding more, and 0.19 eV (25%) for one adsorption.", "zero_point_terms": "They are harmonic, from the vibrations of 17 atoms at and around the reacting bonds, with all the others held. Each is for r²SCAN+rVV10's own states, and needn't suit a method whose value is between others. None is given for a value whose free molecule isn't wholly among those atoms. DFT's are from central differences of 0.03 Å, which soften the turning of an X–H, so that a free H₂'s or HF's reads up to about 200i cm⁻¹. "}, "known_errors": ["This sort of step missed our check against measurements. Against 4 measured apparent activation energies, of silanes with silica's OH and of water with Al–CH₃, with zero-point terms added, r²SCAN+rVV10 was off by 0.27 eV on average (31% of their mean size), and too low in 2. On the same structures the error was 0.26 eV (30%) in HSE06-D3(BJ), 0.28 eV (33%) in rev-vdW-DF2, 0.48 eV (56%) in RPBE. Of 5 differences over 0.3 eV between those cases, r²SCAN+rVV10 had the right sign in 3, and was off by 0.45 eV (55%) on average. One reference was measured in supercritical CO₂, and one is our slope through two measured rates. No barrier of a metal precursor, or on a nitride, was checked. As a rough test of energies, one molecule's ligand exchanges in r²SCAN+rVV10 released this share of a whole cycle's measured heat, which includes the film's condensation: 72% for Al₂O₃. These checks, and any counts of repeated searches, are from calculations in our DFT code, another code. On our DFT code's structures for 81 cases, VASP's barriers and energies differed from that code's by a mean 0.016 eV in r²SCAN+rVV10 (1.4% of their mean size), by 0.009 eV or less in HSE06-D3(BJ) and RPBE (under 1%), and by 0.031 eV in rev-vdW-DF2 (3%). In the 38 quickest of 64 cases that were repeated whole, r²SCAN+rVV10's values differed by a median 0.013 eV (1%). But three of those searches ended with another path or site, and had values up to fourfold, or 1.5 eV, apart.", "In 97 random steps of this kind, searched with one potential, a second search with twice the tries found a path more than 0.1 eV lower, or one with no barrier, in 16, where barriers averaged 0.9 eV. Three slower ones hadn't ended, and neither search can find a mechanism that wasn't among its routes.", "In our DFT code, a finer k-mesh moved barriers and reaction energies by under 0.01 eV on average (under 1%), and by 0.17 eV at most.", "Energies are electronic ones, extrapolated to no smearing, with no zero-point, thermal or entropy terms and no spin–orbit coupling. They hold for this slab and coverage, and the slab's size wasn't varied for this case."], "doubts": ["Some of these results are doubtful; see the notes after them."], "reacting_bonds": {"site_and_mechanism": "at the grafted Si, with the molecule's proton passed on by an OH bonded to one Si", "bonds_to_form": ["Si112–N137", "H139–O105", "H109–O131"], "bonds_to_break": ["N137–H139", "O105–H109", "Si112–O131"]}, "outcome": "One saddle was found on the path. The path's largest rise is from the adsorbed complex to the products apart.", "values": [{"quantity": "barrier", "definition": "The energy of the saddle less that of the adsorbed complex. The path itself starts 0.33 eV above the latter, and no barrier between those two was calculated.", "eV": {"r²SCAN+rVV10": 1.33, "CCSD(T) on a cluster": 1.54, "HSE06-D3(BJ)": 1.44, "rev-vdW-DF2": 1.25, "RPBE": 1.44, "ωB97M-V on a cluster": 1.51}, "agreement": "The slab's 3 methods with dispersion span 0.19 eV, or 14% of r²SCAN+rVV10's value.", "zero_point_term_to_add_eV": {"r²SCAN+rVV10": -0.09}}, {"quantity": "saddle's energy from the gas", "definition": "The energy of the saddle less that of the reactants apart. It's negative where the saddle lies below the gas's level.", "eV": {"r²SCAN+rVV10": 0.41, "CCSD(T) on a cluster": 0.67, "HSE06-D3(BJ)": 0.57, "rev-vdW-DF2": 0.38, "RPBE": 1.17, "ωB97M-V on a cluster": 0.65}, "agreement": "The slab's 3 methods with dispersion agree on the sign, and span 0.19 eV, or 46% of r²SCAN+rVV10's value. RPBE, without dispersion, has the same sign as r²SCAN+rVV10.", "zero_point_term_to_add_eV": {"r²SCAN+rVV10": -0.02}}, {"quantity": "reverse barrier", "definition": "The energy of the saddle less that of the path's end.", "eV": {"r²SCAN+rVV10": 0.5, "CCSD(T) on a cluster": 0.68, "HSE06-D3(BJ)": 0.63, "rev-vdW-DF2": 0.47, "RPBE": 0.82, "ωB97M-V on a cluster": 0.67}, "agreement": "The slab's 3 methods with dispersion span 0.16 eV, or 32% of r²SCAN+rVV10's value.", "zero_point_term_to_add_eV": {"r²SCAN+rVV10": -0.08}}, {"quantity": "largest rise", "definition": "Each method's own largest rise from one state to a later one, between the reactants and the products, among the states that it calculated. In r²SCAN+rVV10 it's from the adsorbed complex to the products apart.", "eV": {"r²SCAN+rVV10": 1.49, "CCSD(T) on a cluster": 1.54, "HSE06-D3(BJ)": 1.44, "rev-vdW-DF2": 1.38, "RPBE": 1.44, "ωB97M-V on a cluster": 1.51}, "agreement": "The slab's 3 methods with dispersion span 0.11 eV, or 7% of r²SCAN+rVV10's value."}, {"quantity": "adsorption energy", "definition": "The energy of the adsorbed complex less that of the reactants apart. It's negative where the gas binds, before it reacts. Only places near the reacting sites were searched.", "eV": {"r²SCAN+rVV10": -0.91, "CCSD(T) on a cluster": -0.86, "HSE06-D3(BJ)": -0.87, "rev-vdW-DF2": -0.87, "RPBE": -0.27, "ωB97M-V on a cluster": -0.86}, "agreement": "The slab's 3 methods with dispersion agree on the sign, and span 0.04 eV, or 4% of r²SCAN+rVV10's value. RPBE, without dispersion, has the same sign as r²SCAN+rVV10.", "zero_point_term_to_add_eV": {"r²SCAN+rVV10": 0.08}}, {"quantity": "reaction energy", "definition": "The energy of the products apart less that of the reactants apart. It's negative where the step releases energy. The surface after was relaxed from this path's end, and may not be in its lowest form.", "eV": {"r²SCAN+rVV10": 0.57, "CCSD(T) on a cluster": 0.56, "HSE06-D3(BJ)": 0.49, "rev-vdW-DF2": 0.51, "RPBE": 0.22, "ωB97M-V on a cluster": 0.53}, "agreement": "The slab's 3 methods with dispersion agree on the sign, and span 0.08 eV, or 14% of r²SCAN+rVV10's value. RPBE, without dispersion, has the same sign as r²SCAN+rVV10."}, {"quantity": "reaction energy to the lowest product found", "definition": "The same equation's energy, to the lowest product of a separate search over sites and conformers, which a learned potential proposed and DFT relaxed. No path to that product was calculated. This case's series take this value. Its route or site, before it relaxed: at the grafted Si, with the molecule's hydrogen going straight to the OEt. In it Si112 is bonded to O115, O98, O131 and N137; N137 is bonded to H140, N138 and Si112. It's the lower of the two in r²SCAN+rVV10, but in RPBE the product of the plain reaction energy lies lower.", "eV": {"r²SCAN+rVV10": 0.38, "HSE06-D3(BJ)": 0.36, "rev-vdW-DF2": 0.35, "RPBE": 0.31}, "agreement": "The slab's 3 methods with dispersion agree on the sign, and span 0.03 eV, or 8% of r²SCAN+rVV10's value. RPBE, without dispersion, has the same sign as r²SCAN+rVV10."}, {"quantity": "reaction energy before anything leaves", "definition": "The energy of the path's end less that of the reactants apart.", "eV": {"r²SCAN+rVV10": -0.08, "CCSD(T) on a cluster": -0.01, "HSE06-D3(BJ)": -0.06, "rev-vdW-DF2": -0.08, "RPBE": 0.35, "ωB97M-V on a cluster": -0.02}, "agreement": "The slab's 3 methods with dispersion agree on the sign, and span 0.02 eV. RPBE, without dispersion, has the opposite sign to r²SCAN+rVV10.", "zero_point_term_to_add_eV": {"r²SCAN+rVV10": 0.06}}, {"quantity": "desorption energy of what leaves", "definition": "The energy of the products apart less that of the path's end. It includes the surface's relaxation afterwards, and no barrier to it was searched for.", "eV": {"r²SCAN+rVV10": 0.66, "CCSD(T) on a cluster": 0.57, "HSE06-D3(BJ)": 0.56, "rev-vdW-DF2": 0.6, "RPBE": -0.13, "ωB97M-V on a cluster": 0.55}, "agreement": "The slab's 3 methods with dispersion agree on the sign, and span 0.10 eV, or 15% of r²SCAN+rVV10's value. RPBE, without dispersion, has the opposite sign to r²SCAN+rVV10."}], "rate_constants": {"about": "log₁₀ of rates in s⁻¹ over one saddle at one site, by harmonic transition-state theory. Each takes its method's energies, and r²SCAN+rVV10's quantum vibrations of the atoms that the zero-point terms cover, with those under 50 cm⁻¹ raised to that. The spread is that of the methods with dispersion. It isn't the whole error, since tunnelling, other paths, anharmonic motion and the other atoms' entropy are left out. None is given where a barrier is too low for the theory, or from a molecule that the method binds by under 3kT. They haven't been checked against measurements, and aren't rates of growth or etching.", "tables": [{"of": "From the gas over the saddle. It's for a free site and an ideal gas at 1 Torr, and holds while adsorbed molecules mostly desorb again. None is given where they would mostly fill the site. The products lie above this saddle, so the whole step can be far slower.", "rates": [{"celsius": 100, "log10_per_second": {"r²SCAN+rVV10": null, "CCSD(T) on a cluster": -8.3, "HSE06-D3(BJ)": -6.9, "rev-vdW-DF2": -4.4, "RPBE": -15.0, "ωB97M-V on a cluster": -7.9}}, {"celsius": 200, "log10_per_second": {"r²SCAN+rVV10": -3.7, "CCSD(T) on a cluster": -6.4, "HSE06-D3(BJ)": -5.4, "rev-vdW-DF2": -3.4, "RPBE": -11.7, "ωB97M-V on a cluster": -6.2}, "spread_in_decades": 3.0}, {"celsius": 300, "log10_per_second": {"r²SCAN+rVV10": -3.0, "CCSD(T) on a cluster": -5.2, "HSE06-D3(BJ)": -4.3, "rev-vdW-DF2": -2.7, "RPBE": -9.6, "ωB97M-V on a cluster": -5.0}, "spread_in_decades": 2.5}, {"celsius": 400, "log10_per_second": {"r²SCAN+rVV10": -2.4, "CCSD(T) on a cluster": -4.4, "HSE06-D3(BJ)": -3.6, "rev-vdW-DF2": -2.2, "RPBE": -8.1, "ωB97M-V on a cluster": -4.2}, "spread_in_decades": 2.2}]}, {"of": "From the adsorbed complex over the saddle. The molecule can desorb instead, so this doesn't rank gases by how readily they react. The products lie above this saddle, so the whole step can be far slower.", "rates": [{"celsius": 100, "log10_per_second": {"r²SCAN+rVV10": -5.1, "CCSD(T) on a cluster": -7.9, "HSE06-D3(BJ)": -6.6, "rev-vdW-DF2": -4.1, "RPBE": -6.6, "ωB97M-V on a cluster": -7.6}, "spread_in_decades": 3.8}, {"celsius": 200, "log10_per_second": {"r²SCAN+rVV10": -1.7, "CCSD(T) on a cluster": -3.9, "HSE06-D3(BJ)": -2.8, "rev-vdW-DF2": -0.9, "RPBE": -2.8, "ωB97M-V on a cluster": -3.6}, "spread_in_decades": 3.0}, {"celsius": 300, "log10_per_second": {"r²SCAN+rVV10": 0.6, "CCSD(T) on a cluster": -1.3, "HSE06-D3(BJ)": -0.4, "rev-vdW-DF2": 1.2, "RPBE": -0.4, "ωB97M-V on a cluster": -1.0}, "spread_in_decades": 2.5}, {"celsius": 400, "log10_per_second": {"r²SCAN+rVV10": 2.1, "CCSD(T) on a cluster": 0.6, "HSE06-D3(BJ)": 1.3, "rev-vdW-DF2": 2.7, "RPBE": 1.3, "ωB97M-V on a cluster": 0.8}, "spread_in_decades": 2.1}]}, {"of": "Backwards from the path's end over the saddle. The molecule can desorb instead, so this doesn't rank gases by how readily they react.", "rates": [{"celsius": 100, "log10_per_second": {"r²SCAN+rVV10": 6.6, "CCSD(T) on a cluster": 4.2, "HSE06-D3(BJ)": 4.8, "rev-vdW-DF2": 7.1, "RPBE": null, "ωB97M-V on a cluster": 4.3}, "spread_in_decades": 2.9}, {"celsius": 200, "log10_per_second": {"r²SCAN+rVV10": 7.8, "CCSD(T) on a cluster": 5.8, "HSE06-D3(BJ)": 6.4, "rev-vdW-DF2": 8.1, "RPBE": null, "ωB97M-V on a cluster": 6.0}, "spread_in_decades": 2.3}, {"celsius": 300, "log10_per_second": {"r²SCAN+rVV10": 8.5, "CCSD(T) on a cluster": 6.9, "HSE06-D3(BJ)": 7.3, "rev-vdW-DF2": 8.8, "RPBE": null, "ωB97M-V on a cluster": 7.0}, "spread_in_decades": 1.9}, {"celsius": 400, "log10_per_second": {"r²SCAN+rVV10": 9.0, "CCSD(T) on a cluster": 7.7, "HSE06-D3(BJ)": 8.0, "rev-vdW-DF2": 9.3, "RPBE": null, "ωB97M-V on a cluster": 7.8}, "spread_in_decades": 1.6}]}]}, "notes": ["Where two minima follow each other on the path, the saddle between them wasn't located. They can differ in conformation or in bonding.", "HSE06-D3(BJ)'s exact exchange is on VASP's coarser grid (PRECFOCK = Fast). "], "states": {"about": "All of these are r²SCAN+rVV10's, unless a key names another method. An atom's number is its place in the cell, and a bonded neighbour is any atom within about 1.3 times the sum of the covalent radii, which at a saddle can be a mere contact. Energies count from the surface before the step, with any arriving gas far away. An imaginary wavenumber is from DFT's curvature along a direction that the optimiser's model gave, so its size is roughly a lower limit. Stiff vibrations are the harmonic ones above 1300 cm⁻¹, of the atoms around the reacting bonds alone. A slab's gap and edges are those of the whole thin slab at its k-points, surface states and underside included, so they aren't the material's own. Where a molecule has no bound empty level, its LUMO is a state of its box. The dipole is the whole cell's, and is positive where its positive end is on top. Bader's charges are from VASP's smooth valence density, in basins that critic2 found, and in tests lay up to 0.23 e from those of our DFT code (about 6% of Si's, and 10% of H's). ", "in_order": [{"state": "the surface before the step", "is": "a minimum", "lengths_Å": {"H109–O131": 1.7, "O105–H109": 0.98, "Si112–O131": 1.63}, "stiff_vibrations_per_cm": [1389, 1501, 3018, 3074, 3322], "bonded_neighbours_Å": {"O105": "H109 0.98, Si82 1.62", "H109": "O105 0.98", "Si112": "O115 1.61, O98 1.61, O123 1.63, O131 1.63", "O131": "C130 1.45, Si112 1.63"}, "bader_charges_e": {"O105": -1.51, "H109": 0.69, "Si112": 3.22, "O131": -1.39}, "gap_eV": {"r²SCAN+rVV10": 6.05, "HSE06-D3(BJ)": 7.08}, "band_edges_from_the_vacuum_eV": {"r²SCAN+rVV10": {"highest_filled": -7.14, "lowest_empty": -1.09}, "HSE06-D3(BJ)": {"highest_filled": -7.99, "lowest_empty": -0.9}}, "dipole_e_Å": 0.33}, {"state": "the arriving gas", "is": "a molecule of N₂H₄", "lengths_Å": {"N137–H139": 1.02}, "stiff_vibrations_per_cm": [1328, 1666, 1680, 3418, 3430, 3524, 3530], "bonded_neighbours_Å": {"N137": "H140 1.01, H139 1.02, N138 1.43", "H139": "N137 1.02"}, "bader_charges_e": {"N137": -0.81, "H139": 0.4}, "homo_lumo_gap_eV": {"r²SCAN+rVV10": 5.76, "HSE06-D3(BJ)": 6.31}}, {"state": "the adsorbed complex", "is": "a minimum off the path, the lowest that was found with the gas whole, which may lie at another site", "energy_eV": -0.91, "lengths_Å": {"N137–H139": 1.02, "N138–H111": 1.66, "H142–O105": 2.11}, "bonded_neighbours_Å": {"O105": "H109 0.99, Si82 1.63", "H111": "O107 1.02", "N137": "H140 1.02, H139 1.02, N138 1.44", "N138": "H141 1.01, H142 1.02, N137 1.44", "H139": "N137 1.02", "H142": "N138 1.02"}, "bader_charges_e": {"O105": -1.5, "H111": 0.66, "N137": -0.82, "N138": -0.87, "H139": 0.41, "H142": 0.46, "sum over the atoms from the gas": 0.07}, "gap_eV": {"r²SCAN+rVV10": 5.41, "HSE06-D3(BJ)": 6.39}, "dipole_e_Å": 0.43}, {"state": "the path's start", "is": "a minimum", "energy_eV": -0.58, "lengths_Å": {"Si112–N137": 3.37, "H139–O105": 2.1, "H109–O131": 1.85, "N137–H139": 1.02, "O105–H109": 0.98, "Si112–O131": 1.63}}, {"state": "intermediate 1", "is": "a minimum", "energy_eV": 0.05, "lengths_Å": {"Si112–N137": 1.99, "H139–O105": 1.8, "H109–O131": 1.68, "N137–H139": 1.04, "O105–H109": 1.0, "Si112–O131": 1.78}}, {"state": "the saddle", "is": "a saddle", "energy_eV": 0.41, "lengths_Å": {"Si112–N137": 1.85, "H139–O105": 1.33, "H109–O131": 1.04, "N137–H139": 1.19, "O105–H109": 1.48, "Si112–O131": 2.12}, "angles_deg": {"H139–N137–Si112": 109, "O131–Si112–N137": 79, "N137–H139–O105": 161, "H109–O105–H139": 78, "O105–H109–O131": 157, "Si112–O131–H109": 106}, "imaginary_wavenumber_per_cm": 278, "bonded_neighbours_Å": {"O105": "Si82 1.59", "H109": "O131 1.04", "Si112": "O98 1.62, O123 1.63, O115 1.66, O131 2.12, N137 1.85", "O131": "H109 1.04, C130 1.45, Si112 2.12", "N137": "H140 1.02, H139 1.19, N138 1.46, Si112 1.85", "H139": "N137 1.19"}, "bader_charges_e": {"O105": -1.5, "H109": 0.67, "Si112": 3.19, "O131": -1.26, "N137": -1.12, "H139": 0.59}, "gap_eV": {"r²SCAN+rVV10": 5.76, "HSE06-D3(BJ)": 6.37}, "dipole_e_Å": 1.04}, {"state": "the path's end", "is": "a minimum", "energy_eV": -0.08, "lengths_Å": {"Si112–N137": 1.74, "H139–O105": 0.98, "H109–O131": 0.98, "N137–H139": 1.94, "O105–H109": 1.87, "Si112–O131": 3.49}, "bonded_neighbours_Å": {"O105": "H139 0.98, Si82 1.63", "H109": "O131 0.98", "Si112": "O123 1.62, O98 1.62, O115 1.62, N137 1.74", "O131": "H109 0.98, C130 1.44", "N137": "H140 1.01, N138 1.46, Si112 1.74", "H139": "O105 0.98"}, "bader_charges_e": {"O105": -1.51, "H109": 0.63, "Si112": 3.19, "O131": -1.19, "N137": -1.2, "H139": 0.69}, "gap_eV": {"r²SCAN+rVV10": 5.2, "HSE06-D3(BJ)": 5.93}, "dipole_e_Å": 0.75}, {"state": "the surface after the step", "is": "a minimum", "lengths_Å": {"Si112–N137": 1.73, "H139–O105": 0.98, "N137–H139": 1.87}, "stiff_vibrations_per_cm": [1445, 1654, 3386, 3390, 3466, 3545], "bonded_neighbours_Å": {"O105": "H139 0.98, Si82 1.61", "Si112": "O98 1.61, O115 1.62, O123 1.63, N137 1.73", "N137": "H140 1.01, N138 1.45, Si112 1.73", "H139": "O105 0.98"}, "bader_charges_e": {"O105": -1.52, "Si112": 3.19, "N137": -1.2, "H139": 0.69}, "gap_eV": {"r²SCAN+rVV10": 5.62, "HSE06-D3(BJ)": 6.48}, "band_edges_from_the_vacuum_eV": {"r²SCAN+rVV10": {"highest_filled": -6.45, "lowest_empty": -0.83}, "HSE06-D3(BJ)": {"highest_filled": -7.22, "lowest_empty": -0.74}}, "dipole_e_Å": 0.59}, {"state": "the leaving gas", "is": "a molecule of C₂H₆O", "lengths_Å": {"H109–O131": 0.96}, "stiff_vibrations_per_cm": [1426, 1510, 2964, 2995, 3793], "bonded_neighbours_Å": {"H109": "O131 0.96", "O131": "H109 0.96, C130 1.43"}, "bader_charges_e": {"H109": 0.61, "O131": -1.17}, "homo_lumo_gap_eV": {"r²SCAN+rVV10": 6.31, "HSE06-D3(BJ)": 6.94}}]}, "structures": {"about": "Positions in Å of the reacting groups and the atoms that hold them, with the vacuum along +z. The slab is periodic in its plane, so two bonded atoms may be printed a cell apart. The minima and saddles are r²SCAN+rVV10's.", "the path's start": "Si82 3.41 2.72 12.81; O98 3.29 -1.41 13.78; O105 3.15 2.13 14.29; H109 3.66 1.38 14.65; Si112 3.71 -1.54 15.33; O115 2.51 -2.20 16.20; O123 5.05 -2.44 15.54; C129 5.76 1.59 16.45; C130 5.05 0.31 16.82; O131 4.12 -0.02 15.77; H132 5.06 2.41 16.32; H133 6.46 1.86 17.25; H134 6.33 1.46 15.53; H135 5.76 -0.51 16.94; H136 4.48 0.43 17.75; N137 1.13 0.55 15.90; N138 -0.26 0.84 16.08; H139 1.55 1.29 15.35; H140 1.62 0.50 16.79; H141 -0.44 1.47 16.86; H142 -0.75 -0.03 16.26", "the saddle": "Si82 3.39 2.68 12.82; O98 3.53 -1.45 13.81; O105 3.25 1.95 14.23; H109 4.24 0.96 14.70; Si112 3.12 -1.29 15.37; O115 1.79 -2.27 15.53; O123 4.14 -1.82 16.54; C129 6.30 1.82 15.96; C130 5.23 0.86 16.43; O131 4.63 0.20 15.30; H132 5.88 2.56 15.27; H133 6.73 2.35 16.81; H134 7.10 1.28 15.45; H135 5.63 0.08 17.07; H136 4.45 1.41 16.99; N137 2.12 0.25 15.63; N138 0.66 0.15 15.63; H139 2.48 1.07 14.85; H140 2.39 0.70 16.51; H141 0.36 0.00 16.59; H142 0.47 -0.75 15.18", "the path's end": "Si82 3.43 2.72 12.78; O98 3.40 -1.54 13.89; O105 3.35 2.06 14.26; H109 4.79 1.12 14.98; Si112 2.64 -1.56 15.32; O115 1.34 -2.53 15.32; O123 3.77 -1.97 16.40; C129 7.00 2.43 15.50; C130 6.07 1.61 16.37; O131 5.35 0.63 15.61; H132 6.44 2.95 14.72; H133 7.52 3.19 16.10; H134 7.76 1.80 15.02; H135 6.63 1.05 17.12; H136 5.36 2.26 16.89; N137 1.91 0.00 15.60; N138 0.45 0.10 15.65; H139 2.68 1.36 14.45; H140 2.31 0.61 16.30; H141 0.14 -0.09 16.60; H142 0.12 -0.70 15.11"}, "notes_on_the_results": {"doubts": ["Intermediate 1 lies 0.64 eV above the path's start. No path up to it was converged, so a higher saddle may lie there."]}, "run_times": ["search for the lowest product with the learned potential PET-MAD and D3(BJ), 2 runs (142 to 145 atoms): 766 to 788 s each on 16 vCPUs (AMD EPYC).", "first guesses at the step's saddles with the learned potential PET-MAD and D3(BJ), 2 runs (142 to 145 atoms): 790 to 891 s each on 16 vCPUs (AMD EPYC).", "relaxations with a learned potential, and not DFT, 3 runs (133 to 142 atoms): 28 to 92 s each on one shared H100.", "checks of the proposed structures with the learned potential PET-MAD and D3(BJ), 3 runs (142 to 145 atoms): 62 to 1,990 s each on 8 vCPUs (AMD EPYC, Intel Xeon).", "search for the step's paths with the learned potential PET-MAD and D3(BJ) (142 atoms): 10,671 s on 16 vCPUs (AMD EPYC).", "searches for saddles and their ends with a learned potential, and not DFT, 3 runs (142 atoms): 21 to 283 s each on one shared H100.", "single points of a molecule or a capped cluster in HSE06-D3(BJ), ωB97M-V, r²SCAN+rVV10, in a triple-zeta basis, in PySCF, 4 runs (6 to 21 atoms): 22 to 155 s each on 8 vCPUs (AMD EPYC, Intel Xeon).", "CCSD(T) of a molecule or a capped cluster in a triple-zeta basis, with MP2 in a quadruple-zeta one, in PySCF, 2 runs (18 to 21 atoms): 652 to 738 s each on 16 vCPUs (AMD EPYC, Intel Xeon).", "CCSD(T) of a molecule or a capped cluster in a triple-zeta basis, with MP2 in a quadruple-zeta one, in PySCF, 2 runs (6 to 9 atoms): 12 to 19 s each on 8 vCPUs (Intel Xeon).", "single points of a molecule or a capped cluster in HSE06-D3(BJ), ωB97M-V, r²SCAN+rVV10, in a triple-zeta basis, in PySCF, 3 runs (27 atoms): 187 to 431 s each on 16 vCPUs (AMD EPYC).", "CCSD(T) of a molecule or a capped cluster in a triple-zeta basis, with MP2 in a quadruple-zeta one, in PySCF, in which at least one calculation stopped for want of memory, 3 runs (27 atoms): 75 to 87 s each on 16 vCPUs (AMD EPYC, Intel Xeon).", "CCSD(T) of a molecule or a capped cluster in a triple-zeta basis, with MP2 in a quadruple-zeta one, in PySCF, 3 runs (27 atoms): 1,422 to 1,911 s each on 32 vCPUs (AMD EPYC, Intel Xeon)."]}